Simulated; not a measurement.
{"formula": "LiPtF6", "space_group": "R-3", "property": "electric field gradients and quadrupole couplings", "method": {"name": "r²SCAN", "program": "dft", "known_error": "In our tests on 74 crystals, none a known magnet or with a U, 83 quadrupole couplings lay typically 10% from the measured ones, but small ones can be far off, and in four salts with nearly degenerate d orbitals Fe's Mössbauer splittings were mostly 1.6 to 3 times too large."}, "notes": ["The gradients are for atoms at rest. Vzz is the tensor's principal value of largest size. A coupling is the size of eQVzz/h, for the isotope's tabulated quadrupole moment Q (Stone, IAEA, INDC(NDS)-0833, 2021).", "Spin–orbit coupling is left out, which can move the gradients at and beside Pt. In our tests it moved some heavy elements' by next to nothing, and Bi's in Bi₂Se₃ by over half.", "The gradients are those of the magnetic state, whose order, uneven filling of the orbitals or slight distortion can give a site a gradient or an asymmetry that the structure's symmetry forbids. Where it makes a site's atoms differ, the largest is given. An NQR line leaves out the hyperfine field of that order, which would split it.", "The remaining notes are on the crystal's structure and ground state.", "The ground state's two gaps alone don't show whether spin–orbit coupling has inverted the bands.", "Without a U, r²SCAN can turn an insulating oxide or halide with moments into a metal.", "The magnetic orders were compared without spin–orbit coupling, which is strong on Pt, and can change which is lowest.", "r²SCAN can give a metal moments that are too large, or that the real one lacks, and can choose the wrong order."], "caution": "Some of these results are doubtful; see the notes after them.", "structure": {"cell": {"a": 4.962, "c": 13.533}, "sites": [["Li", "3a", 0, 0, 0], ["Pt", "3b", 0, 0, 0.5], ["F", "18f", 0.0128, 0.3665, 0.2483]], "relaxed_in": "r²SCAN", "starting_structure": "a calculated one from the Materials Project"}, "values": {"sites": {"Li": {"Vzz_1e21_V_per_m2": -0.02}, "Pt": {"Vzz_1e21_V_per_m2": null}, "F": {"Vzz_1e21_V_per_m2": 21.8, "asymmetry": 0.19}}}, "ground_state": {"method": "r²SCAN", "program": "dft", "energy_above_hull_meV_per_atom": 0, "magnetic_order": "ferromagnetic"}, "notes_on_the_results": {"notes": ["In 10²¹ V/m², Vzz comes out as +27.2 (asymmetry 0.00) at Pt. That isn't given as a value, since it's what is left of large parts that cancel, on which our codes have disagreed.", "At F, a coarser mesh of k-points may change the gradient by up to a quarter, or by 0.04 × 10²¹ V/m² where it is small.", "At Li the asymmetry comes out as 0.00, with Vzz along c, and 7Li's coupling and highest NQR line as 0.024 and 0.012 MHz. Only Vzz is given as a value, and it shows only that the gradient is near zero, since in a metal so small a one may be mostly the k-mesh's noise.", "The remaining notes are on the crystal's structure and ground state.", "The Pt ions lie on a symmetry axis and, by a rough count from the net moment, may have their d level partly filled. Uniform strains that split it led to no clearly lower state, but no run started from a Jahn–Teller distortion that alternates from ion to ion. So r²SCAN could have missed a gap that needs such a distortion, or an order of the orbitals or charges.", "Spin–orbit coupling takes the ground state's largest spin moment from 0.37 to 0.21 μB."]}, "run_times": {"this_property": ["r²SCAN single point with electric field gradients, 2 runs (8 atoms, spin-polarised): 47 s (13×13×13 k-mesh) and 75 s (17×17×17 k-mesh) on 16 vCPUs."]}}